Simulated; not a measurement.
{"formula": "Fe(BF4)F", "space_group": "C2/c", "property": "dielectric response", "method": {"name": "r²SCAN+U (U = 2.5 eV on Fe) finite displacements for the vibrations and the Born charges, by forces and Berry phases, and HSE06 perturbation theory for the electronic permittivity, at 0 K, in its magnetic order", "program": "dft", "known_error": "In our tests of this method on magnetic insulators in which HSE06 gave a value, most of them with a U, the electronic permittivity was typically 5% from the measured one (12 crystals, whose mean errors reached 10%), and the static one typically 7% (15, many measured at room temperature, whose mean errors reached 21%)."}, "notes": ["Perturbation theory here doesn't take r²SCAN with spin, so the electronic permittivity is HSE06's, on the same structure.", "The indices and the reflectance, at normal incidence, hold well below the gap and above the vibrations, and the polarisability is by Clausius and Mossotti's relation. A single permittivity is a mean over directions, and the single index and the reflectance follow from the mean electronic permittivity. The principal indices are listed lowest first, and the birefringence is their spread.", "Tensors have x along a and y in the plane of a and b, and a Born tensor is that of the atom at its site's listed position, with a row for each direction of the field. An element's sites are numbered in the structure's order.", "The listed frequencies are harmonic, at Γ and transverse, with each degenerate set given once, and a negative one is imaginary. Stability away from Γ wasn't calculated.", "The remaining notes are on the crystal's structure and ground state.", "In our tests on five chlorides and bromides, the gap in r²SCAN with a U was up to 1.5 eV too narrow. We have tested no fluoride, whose gap may be several eV too narrow.", "r²SCAN+U can choose the wrong magnetic order, or give one to a crystal that really has none."], "caution": "Some of these results are doubtful; see the notes after them.", "values": {"static_permittivity": 4.15, "electronic_permittivity": 1.89, "ionic_permittivity": 2.26, "refractive_index": 1.38, "principal_refractive_indices": [1.363, 1.364, 1.401], "birefringence": 0.038, "reflectance_below_the_gap": 0.025, "electronic_polarisability_Å3_per_formula_unit": 5.02, "static_permittivity_tensor": [[4.14, 0, 0.32], [0, 4.08, 0], [0.32, 0, 4.24]], "electronic_permittivity_tensor": [[1.87, 0, -0.03], [0, 1.86, 0], [-0.03, 0, 1.95]], "born_charges_e": [{"site": "Fe", "mean": 2.26, "tensor": [[2.14, -0.08, -0.32], [-0.18, 2.03, 0.01], [-0.2, -0.13, 2.6]]}, {"site": "B", "mean": 2.43, "tensor": [[2.37, 0, 0.37], [0, 2.49, 0], [-0.02, 0, 2.42]]}, {"site": "F1", "mean": -1.05, "tensor": [[-0.87, 0, 0.5], [0, -0.7, 0], [0.48, 0, -1.59]]}, {"site": "F2", "mean": -0.89, "tensor": [[-0.77, 0.25, 0.19], [0.28, -1.11, -0.38], [0.25, -0.37, -0.79]]}, {"site": "F3", "mean": -0.93, "tensor": [[-1.05, -0.35, -0.46], [-0.34, -0.8, -0.36], [-0.37, -0.34, -0.93]]}], "infrared_active_frequencies_cm-1": [62, 69, 102, 120, 169, 169, 181, 203, 222, 226, 343, 380, 415, 517, 523, 534, 557, 784, 1029, 1043, 1044], "permittivity_that_each_adds": [0.02, 0.0, 0.14, 0.16, 0.0, 0.27, 0.35, 0.17, 0.35, 0.21, 0.0, 0.04, 0.0, 0.0, 0.0, 0.01, 0.17, 0.0, 0.11, 0.13, 0.12], "other_optical_frequencies_cm-1": [-11, 64, 97, 153, 157, 164, 169, 243, 340, 377, 500, 524, 525, 559, 787, 1028, 1029, 1098], "highest_polar_longitudinal_frequency_cm-1": 1152}, "structure": {"cell": {"a": 6.954, "b": 8.123, "c": 7.227, "beta": 116.09}, "sites": [["Fe", "4a", 0, 0, 0], ["B", "4e", 0, 0.3404, 0.25], ["F", "4e", 0, 0.9189, 0.25], ["F", "8f", 0.0868, 0.2407, 0.147], ["F", "8f", 0.1614, 0.4396, 0.3931]], "relaxed_in": "r²SCAN+U (U = 2.5 eV on Fe)", "starting_structure": "a calculated one from the Alexandria database"}, "ground_state": {"method": "r²SCAN+U", "program": "dft", "energy_above_hull_meV_per_atom": 5, "magnetic_order": "antiferromagnetic"}, "notes_on_the_results": {"notes": ["Of the 2.26 that the ions add to the mean permittivity, 0.35 comes from the vibration at 222 cm⁻¹ (kinetic energy 50% F and 49% Fe), 0.35 from that at 181 cm⁻¹ (73% Fe and 27% F) and 0.27 from that at 169 cm⁻¹ (89% F and 10% Fe).", "The lowest optical vibration's kinetic energy is 97% F, and the highest one's 79% B and 21% F.", "The lowest frequency is too near zero to tell whether the crystal would distort, since for such a vibration a real one under 30 cm⁻¹ can't be told from an imaginary one.", "By site, the lowest vibration's kinetic energy is 71% F3 and 23% F2.", "The structure's symmetry forbids piezoelectricity.", "For comparison, the crystal was relaxed again and calculated wholly in PBEsol, with a U of 3.5 eV on Fe. Its volume there is 1.8% larger. Its gap on the k-mesh is then 3.71 eV. That gives a mean electronic permittivity of 2.01 and a static one of 4.54, with the lowest vibration at 17 cm⁻¹. That relaxation, and any run in PBEsol with phonons or Berry phases, count in this record's times, but not in its values.", "The remaining notes are on the crystal's structure and ground state.", "The crystal lies 5 meV per atom above another structure of this formula, one from our own calculations in space group P4/n."]}, "run_times": {"this_property": ["r²SCAN+U finite-difference Γ-point phonons with their ground state (14 atoms, 63 k-points, spin-polarised): 4.2 min on 16 vCPUs (AMD EPYC).", "r²SCAN+U single point with Berry-phase polarisation, 24 runs (14 atoms, 100 k-points, spin-polarised): 8 to 30 s each on 16 vCPUs, summing to 6.3 min.", "HSE06 single point (14 atoms, 16 k-points, spin-polarised): 79 s on 16 vCPUs (AMD EPYC).", "HSE06 DFPT permittivity and Born charges with their ground state (14 atoms, 16 k-points, further k-points of its own for the field's response, spin-polarised): 1.8 min on 16 vCPUs (AMD EPYC).", "PBEsol+U single point, 4 runs (14 atoms, spin-polarised): from 7 s (30 k-points, light settings) to 13 s (63 k-points) on 4 vCPUs (AMD EPYC), summing to 40 s.", "PBEsol+U single point (14 atoms, 243 k-points, spin-polarised): 18 s on 16 vCPUs (AMD EPYC).", "PBEsol+U search for the lowest filling of the orbitals, 2 runs (14 atoms, 18 k-points, spin-polarised, light settings): 6 to 8 s each on 4 vCPUs (AMD EPYC).", "PBEsol+U relaxation (14 atoms, 63 k-points, spin-polarised, 7 steps): 13 s on 16 vCPUs (AMD EPYC).", "PBEsol+U single point with band energies, 2 runs (14 atoms, 243 k-points, spin-polarised): 18 s (bands at 42 k-points) and 22 s (bands at 151 k-points) on 16 vCPUs (AMD EPYC).", "PBEsol+U DFPT Γ-point phonons, permittivity and Born charges with their ground state (14 atoms, 63 k-points, further k-points of its own for the field's response, spin-polarised): 81 s on 16 vCPUs (AMD EPYC).", "Together these used 4.4 vCPU-hours."]}}